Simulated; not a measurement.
{"formula": "Sr3GaP3", "space_group": "Cmce", "property": "infrared spectrum", "method": {"name": "r²SCAN+rVV10, from the harmonic vibrations at Γ and the Born charges, with the response to a field in r²SCAN", "program": "dft", "known_error": "In our tests of r²SCAN on 200 measured infrared and Raman lines of 41 crystals, half of the frequencies were within 1.6% and nine in ten within 7%, soft ones worst, but no intensity was compared with a measurement."}, "notes": ["By symmetry, the optical modes are 11Ag + 10B1g + 10B2g + 11B3g, seen in Raman spectra alone; 11B1u + 11B2u + 8B3u, seen in infrared spectra alone; and 9Au, seen in neither.", "Only a few kinds of bond are examined in naming a mode's motion, so it may also stretch others.", "The lines are at their harmonic, transverse frequencies. Stability away from Γ wasn't calculated. Intensities are areas, averaged over directions and for a mole of the formula as it's written. A relative one has the largest as 100, and is null where symmetry forbids the line. Brackets give the direction of the field that is absorbed. Only the main shares of the kinetic energy are given."], "caution": "The crystal's structure or ground state is in some doubt; see the notes after the results.", "values": {"infrared_active_lines": 30, "strongest_line_cm-1": 209, "its_intensity_km_per_mol": 562, "total_intensity_km_per_mol": 3538, "highest_polar_longitudinal_frequency_cm-1": 338, "lines": [{"frequency_cm-1": 52, "symmetry": "Au", "relative_intensity": null, "raman_active": false, "kinetic_energy": "Sr 62%, P 21%, Ga 17%"}, {"frequency_cm-1": 53, "symmetry": "B1u (∥ c)", "relative_intensity": 0, "raman_active": false, "kinetic_energy": "Sr 56%, P 23%, Ga 21%"}, {"frequency_cm-1": 55, "symmetry": "B1g", "relative_intensity": null, "raman_active": true, "kinetic_energy": "Sr 72%, P 15%"}, {"frequency_cm-1": 67, "symmetry": "B2g", "relative_intensity": null, "raman_active": true, "kinetic_energy": "Sr 78%, P 17%"}, {"frequency_cm-1": 76, "symmetry": "B2u (∥ b)", "relative_intensity": 0, "raman_active": false, "kinetic_energy": "Sr 84%"}, {"frequency_cm-1": 76, "symmetry": "B1u (∥ c)", "relative_intensity": 0, "raman_active": false, "kinetic_energy": "Sr 90%"}, {"frequency_cm-1": 77, "symmetry": "Ag", "relative_intensity": null, "raman_active": true, "kinetic_energy": "Sr 88%"}, {"frequency_cm-1": 78, "symmetry": "B1g", "relative_intensity": null, "raman_active": true, "kinetic_energy": "Sr 89%"}, {"frequency_cm-1": 81, "symmetry": "B2g", "relative_intensity": null, "raman_active": true, "kinetic_energy": "Sr 63%, Ga 22%, P 15%"}, {"frequency_cm-1": 88, "symmetry": "B1u (∥ c)", "relative_intensity": 1, "raman_active": false, "kinetic_energy": "Sr 90%"}, {"frequency_cm-1": 90, "symmetry": "B3g", "relative_intensity": null, "raman_active": true, "kinetic_energy": "Sr 89%"}, {"frequency_cm-1": 91, "symmetry": "Au", "relative_intensity": null, "raman_active": false, "kinetic_energy": "Sr 81%"}, {"frequency_cm-1": 93, "symmetry": "B2u (∥ b)", "relative_intensity": 0, "raman_active": false, "kinetic_energy": "Sr 93%"}, {"frequency_cm-1": 94, "symmetry": "B2g", "relative_intensity": null, "raman_active": true, "kinetic_energy": "Sr 91%"}, {"frequency_cm-1": 98, "symmetry": "B3g", "relative_intensity": null, "raman_active": true, "kinetic_energy": "Sr 89%"}, {"frequency_cm-1": 98, "symmetry": "B3u (∥ a)", "relative_intensity": 7, "raman_active": false, "kinetic_energy": "Sr 80%"}, {"frequency_cm-1": 99, "symmetry": "Ag", "relative_intensity": null, "raman_active": true, "kinetic_energy": "Sr 84%"}, {"frequency_cm-1": 100, "symmetry": "B1g", "relative_intensity": null, "raman_active": true, "kinetic_energy": "Sr 76%, Ga 17%"}, {"frequency_cm-1": 102, "symmetry": "B3u (∥ a)", "relative_intensity": 0, "raman_active": false, "kinetic_energy": "Sr 91%"}, {"frequency_cm-1": 104, "symmetry": "Ag", "relative_intensity": null, "raman_active": true, "kinetic_energy": "Sr 94%"}, {"frequency_cm-1": 107, "symmetry": "B1g", "relative_intensity": null, "raman_active": true, "kinetic_energy": "Sr 59%, Ga 31%"}, {"frequency_cm-1": 108, "symmetry": "B2g", "relative_intensity": null, "raman_active": true, "kinetic_energy": "Sr 78%"}, {"frequency_cm-1": 108, "symmetry": "B1u (∥ c)", "relative_intensity": 2, "raman_active": false, "kinetic_energy": "Sr 87%"}, {"frequency_cm-1": 109, "symmetry": "B2u (∥ b)", "relative_intensity": 0, "raman_active": false, "kinetic_energy": "Sr 78%, Ga 20%"}, {"frequency_cm-1": 113, "symmetry": "Au", "relative_intensity": null, "raman_active": false, "kinetic_energy": "Sr 87%"}, {"frequency_cm-1": 113, "symmetry": "B3g", "relative_intensity": null, "raman_active": true, "kinetic_energy": "Sr 95%"}, {"frequency_cm-1": 117, "symmetry": "B2u (∥ b)", "relative_intensity": 0, "raman_active": false, "kinetic_energy": "Sr 70%, Ga 18%"}, {"frequency_cm-1": 122, "symmetry": "Ag", "relative_intensity": null, "raman_active": true, "kinetic_energy": "Sr 95%"}, {"frequency_cm-1": 128, "symmetry": "B3g", "relative_intensity": null, "raman_active": true, "kinetic_energy": "Sr 96%"}, {"frequency_cm-1": 128, "symmetry": "B3u (∥ a)", "relative_intensity": 22, "raman_active": false, "kinetic_energy": "Sr 91%"}, {"frequency_cm-1": 132, "symmetry": "Au", "relative_intensity": null, "raman_active": false, "kinetic_energy": "Sr 93%"}, {"frequency_cm-1": 133, "symmetry": "B3g", "relative_intensity": null, "raman_active": true, "kinetic_energy": "Sr 96%"}, {"frequency_cm-1": 135, "symmetry": "Ag", "relative_intensity": null, "raman_active": true, "kinetic_energy": "Sr 93%"}, {"frequency_cm-1": 140, "symmetry": "B3u (∥ a)", "relative_intensity": 11, "raman_active": false, "kinetic_energy": "Sr 54%, Ga 30%, P 16%"}, {"frequency_cm-1": 146, "symmetry": "B2u (∥ b)", "relative_intensity": 19, "raman_active": false, "kinetic_energy": "Ga 40%, Sr 35%, P 25%"}, {"frequency_cm-1": 149, "symmetry": "Au", "relative_intensity": null, "raman_active": false, "kinetic_energy": "Sr 62%, P 19%, Ga 19%"}, {"frequency_cm-1": 153, "symmetry": "B2g", "relative_intensity": null, "raman_active": true, "kinetic_energy": "Ga 55%, Sr 27%, P 18%"}, {"frequency_cm-1": 155, "symmetry": "B1g", "relative_intensity": null, "raman_active": true, "kinetic_energy": "Sr 38%, P 33%, Ga 29%"}, {"frequency_cm-1": 160, "symmetry": "B1g", "relative_intensity": null, "raman_active": true, "kinetic_energy": "Sr 49%, P 30%, Ga 21%"}, {"frequency_cm-1": 160, "symmetry": "B1u (∥ c)", "relative_intensity": 38, "raman_active": false, "kinetic_energy": "P 35%, Sr 34%, Ga 31%"}, {"frequency_cm-1": 161, "symmetry": "B3g", "relative_intensity": null, "raman_active": true, "kinetic_energy": "P 72%, Ga 25%", "motion": "turns Ga₂P₆ groups"}, {"frequency_cm-1": 166, "symmetry": "B2u (∥ b)", "relative_intensity": 79, "raman_active": false, "kinetic_energy": "P 44%, Sr 42%"}, {"frequency_cm-1": 167, "symmetry": "B2g", "relative_intensity": null, "raman_active": true, "kinetic_energy": "Sr 43%, Ga 30%, P 27%"}, {"frequency_cm-1": 168, "symmetry": "B1u (∥ c)", "relative_intensity": 1, "raman_active": false, "kinetic_energy": "Sr 40%, Ga 30%, P 30%"}, {"frequency_cm-1": 169, "symmetry": "Ag", "relative_intensity": null, "raman_active": true, "kinetic_energy": "P 56%, Sr 25%, Ga 18%"}, {"frequency_cm-1": 175, "symmetry": "B1u (∥ c)", "relative_intensity": 0, "raman_active": false, "kinetic_energy": "P 67%, Sr 24%", "motion": "bends Ga₂P₆ groups"}, {"frequency_cm-1": 176, "symmetry": "B2u (∥ b)", "relative_intensity": 23, "raman_active": false, "kinetic_energy": "P 86%", "motion": "bends Ga₂P₆ groups"}, {"frequency_cm-1": 177, "symmetry": "Ag", "relative_intensity": null, "raman_active": true, "kinetic_energy": "Ga 48%, P 43%", "motion": "bends Ga₂P₆ groups"}, {"frequency_cm-1": 183, "symmetry": "B3u (∥ a)", "relative_intensity": 1, "raman_active": false, "kinetic_energy": "P 90%", "motion": "bends Ga₂P₆ groups"}, {"frequency_cm-1": 185, "symmetry": "B2g", "relative_intensity": null, "raman_active": true, "kinetic_energy": "P 77%, Ga 21%", "motion": "bends Ga₂P₆ groups"}, {"frequency_cm-1": 185, "symmetry": "B1g", "relative_intensity": null, "raman_active": true, "kinetic_energy": "P 63%, Ga 32%", "motion": "bends Ga₂P₆ groups"}, {"frequency_cm-1": 187, "symmetry": "B1u (∥ c)", "relative_intensity": 41, "raman_active": false, "kinetic_energy": "P 86%", "motion": "bends Ga₂P₆ groups"}, {"frequency_cm-1": 187, "symmetry": "B3g", "relative_intensity": null, "raman_active": true, "kinetic_energy": "P 49%, Ga 32%, Sr 19%"}, {"frequency_cm-1": 189, "symmetry": "Au", "relative_intensity": null, "raman_active": false, "kinetic_energy": "P 97%", "motion": "bends Ga₂P₆ groups"}, {"frequency_cm-1": 194, "symmetry": "B2u (∥ b)", "relative_intensity": 8, "raman_active": false, "kinetic_energy": "P 74%", "motion": "bends Ga₂P₆ groups"}, {"frequency_cm-1": 197, "symmetry": "B2g", "relative_intensity": null, "raman_active": true, "kinetic_energy": "P 82%"}, {"frequency_cm-1": 199, "symmetry": "Ag", "relative_intensity": null, "raman_active": true, "kinetic_energy": "P 91%", "motion": "bends Ga₂P₆ groups"}, {"frequency_cm-1": 206, "symmetry": "B1g", "relative_intensity": null, "raman_active": true, "kinetic_energy": "P 76%, Ga 16%"}, {"frequency_cm-1": 209, "symmetry": "B3u (∥ a)", "relative_intensity": 100, "raman_active": false, "kinetic_energy": "P 84%", "motion": "bends Ga₂P₆ groups"}, {"frequency_cm-1": 210, "symmetry": "Au", "relative_intensity": null, "raman_active": false, "kinetic_energy": "P 86%", "motion": "bends Ga₂P₆ groups"}, {"frequency_cm-1": 210, "symmetry": "B3g", "relative_intensity": null, "raman_active": true, "kinetic_energy": "P 94%", "motion": "bends Ga₂P₆ groups"}, {"frequency_cm-1": 215, "symmetry": "B1u (∥ c)", "relative_intensity": 28, "raman_active": false, "kinetic_energy": "P 73%, Ga 20%", "motion": "bends Ga₂P₆ groups"}, {"frequency_cm-1": 221, "symmetry": "B2u (∥ b)", "relative_intensity": 21, "raman_active": false, "kinetic_energy": "P 68%, Ga 22%", "motion": "bends Ga₂P₆ groups"}, {"frequency_cm-1": 229, "symmetry": "Ag", "relative_intensity": null, "raman_active": true, "kinetic_energy": "P 97%", "motion": "bends Ga₂P₆ groups"}, {"frequency_cm-1": 234, "symmetry": "B3g", "relative_intensity": null, "raman_active": true, "kinetic_energy": "P 90%", "motion": "bends Ga₂P₆ groups"}, {"frequency_cm-1": 256, "symmetry": "B2g", "relative_intensity": null, "raman_active": true, "kinetic_energy": "P 76%, Ga 22%", "motion": "stretches Ga–P antisymmetrically"}, {"frequency_cm-1": 262, "symmetry": "B1g", "relative_intensity": null, "raman_active": true, "kinetic_energy": "P 82%, Ga 17%", "motion": "stretches Ga–P antisymmetrically"}, {"frequency_cm-1": 266, "symmetry": "Au", "relative_intensity": null, "raman_active": false, "kinetic_energy": "P 67%, Ga 31%", "motion": "stretches Ga–P"}, {"frequency_cm-1": 279, "symmetry": "B3u (∥ a)", "relative_intensity": 65, "raman_active": false, "kinetic_energy": "P 68%, Ga 30%", "motion": "stretches Ga–P"}, {"frequency_cm-1": 295, "symmetry": "B1u (∥ c)", "relative_intensity": 20, "raman_active": false, "kinetic_energy": "P 76%, Ga 22%", "motion": "stretches Ga–P antisymmetrically"}, {"frequency_cm-1": 298, "symmetry": "B1g", "relative_intensity": null, "raman_active": true, "kinetic_energy": "P 77%, Ga 21%", "motion": "stretches Ga–P antisymmetrically"}, {"frequency_cm-1": 300, "symmetry": "B2g", "relative_intensity": null, "raman_active": true, "kinetic_energy": "P 78%, Ga 19%", "motion": "stretches Ga–P antisymmetrically"}, {"frequency_cm-1": 301, "symmetry": "B1u (∥ c)", "relative_intensity": 67, "raman_active": false, "kinetic_energy": "P 71%, Ga 27%", "motion": "stretches Ga–P"}, {"frequency_cm-1": 303, "symmetry": "B3u (∥ a)", "relative_intensity": 28, "raman_active": false, "kinetic_energy": "P 97%", "motion": "stretches Ga–P symmetrically"}, {"frequency_cm-1": 308, "symmetry": "B2u (∥ b)", "relative_intensity": 41, "raman_active": false, "kinetic_energy": "P 78%, Ga 21%", "motion": "stretches Ga–P"}, {"frequency_cm-1": 309, "symmetry": "Au", "relative_intensity": null, "raman_active": false, "kinetic_energy": "P 98%", "motion": "stretches Ga–P symmetrically"}, {"frequency_cm-1": 310, "symmetry": "B3g", "relative_intensity": null, "raman_active": true, "kinetic_energy": "P 78%, Ga 21%", "motion": "stretches Ga–P symmetrically"}, {"frequency_cm-1": 321, "symmetry": "Ag", "relative_intensity": null, "raman_active": true, "kinetic_energy": "P 92%", "motion": "stretches Ga–P symmetrically"}, {"frequency_cm-1": 324, "symmetry": "Ag", "relative_intensity": null, "raman_active": true, "kinetic_energy": "P 84%", "motion": "stretches Ga–P symmetrically"}, {"frequency_cm-1": 327, "symmetry": "B3g", "relative_intensity": null, "raman_active": true, "kinetic_energy": "P 98%", "motion": "stretches Ga–P symmetrically"}, {"frequency_cm-1": 331, "symmetry": "B2u (∥ b)", "relative_intensity": 3, "raman_active": false, "kinetic_energy": "P 77%, Ga 22%", "motion": "stretches Ga–P"}]}, "structure": {"cell": {"a": 18.733, "b": 6.382, "c": 12.385}, "sites": [["Sr", "8f", 0, 0.1781, 0.1492], ["Sr", "16g", 0.1764, 0.1901, 0.8692], ["Ga", "8d", 0.4138, 0, 0], ["P", "8f", 0, 0.2042, 0.3983], ["P", "16g", 0.1588, 0.2044, 0.6199]], "relaxed_in": "r²SCAN+rVV10", "starting_structure": "a measured one from the Crystallography Open Database"}, "ground_state": {"method": "r²SCAN+rVV10", "program": "dft", "energy_above_hull_meV_per_atom": 0, "magnetic_order": "none"}, "notes_on_the_results": {"notes": ["The Born charges, as means over directions and each element's atoms, are 2.40 for Sr, 2.02 for Ga and −3.08 for P. A line's dipole needn't follow from the mean Born charges, since their principal values run from 1.96 to 2.83 for Sr, from 1.31 to 2.58 for Ga and from −3.94 to −2.17 for P.", "The remaining notes are on the crystal's structure and ground state.", "Learned potentials relaxed some other structures of this formula and put them higher, and DFT didn't calculate them, so one may still be lower.", "At its size, the gap in r²SCAN+rVV10 is typically 20 to 40% too narrow, by our tests, and can be under half the real one."]}, "run_times": {"this_property": ["r²SCAN+rVV10 finite-difference Γ-point phonons with their ground state (28 atoms, 45 k-points): 7.4 min on 16 vCPUs (AMD EPYC).", "r²SCAN DFPT permittivity and Born charges with their ground state (28 atoms, 45 k-points, further k-points of its own for the field's response): 3.0 min on 16 vCPUs (AMD EPYC).", "Together these used 2.8 vCPU-hours."]}}